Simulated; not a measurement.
{"formula": "Zr5In2C3", "space_group": "R-3m", "property": "electric field gradients and quadrupole couplings", "method": {"name": "r²SCAN", "program": "dft", "known_error": "In our tests on 74 crystals, 83 quadrupole couplings of various elements lay typically 10% from the measured ones, and within 25% four times in five, though small ones can be far off."}, "notes": ["The gradients are for atoms at rest. Vzz is the tensor's principal value of largest size. A coupling is the size of eQVzz/h, for the isotope's tabulated quadrupole moment Q (Stone, IAEA, INDC(NDS)-0833, 2021). A site's number counts its element's sites in the structure's order.", "Spin–orbit coupling is left out, which can move the gradients at and beside In. In our tests it moved some heavy elements' by next to nothing, and Bi's in Bi₂Se₃ by over half."], "values": {"sites": {"Zr1": {"Vzz_1e21_V_per_m2": -0.61, "asymmetry": 0.0, "isotope": "91Zr", "quadrupole_coupling_size_MHz": 2.58, "highest_NQR_line_MHz": 0.775}, "Zr2": {"Vzz_1e21_V_per_m2": 4.61, "asymmetry": 0.0, "isotope": "91Zr", "quadrupole_coupling_size_MHz": 19.6, "highest_NQR_line_MHz": 5.89}, "Zr3": {"Vzz_1e21_V_per_m2": 5.42, "asymmetry": 0.0, "isotope": "91Zr", "quadrupole_coupling_size_MHz": 23.0, "highest_NQR_line_MHz": 6.91}, "In": {"Vzz_1e21_V_per_m2": -26.6, "asymmetry": 0.0, "Vzz_axis": "along c", "isotope": "115In", "quadrupole_coupling_size_MHz": 497, "highest_NQR_line_MHz": 82.9}, "C1": {"Vzz_1e21_V_per_m2": 0.18, "asymmetry": 0.0}, "C2": {"Vzz_1e21_V_per_m2": 0.52, "asymmetry": 0.0}}}, "structure": {"cell": {"a": 3.364, "c": 53.093}, "sites": [["Zr", "3a", 0, 0, 0], ["Zr", "6c", 0, 0, 0.1901], ["Zr", "6c", 0, 0, 0.2849], ["In", "6c", 0, 0, 0.096], ["C", "3b", 0, 0, 0.5], ["C", "6c", 0, 0, 0.36]], "relaxed_in": "r²SCAN", "starting_structure": "a calculated one, made by putting other elements into a structure from the Materials Project or the Crystallography Open Database and relaxing it with the learned potential PET-OMat"}, "ground_state": {"method": "r²SCAN", "program": "dft", "energy_above_hull_meV_per_atom": 0, "magnetic_order": "none"}, "notes_on_the_results": {"notes": ["By Löwdin's projections, In's p orbital along the axis of Vzz holds 1.07 electrons, and the two across it 0.63 each on average. These counts move charge from anions to cations, so they compare only between sites with like neighbours, and to about 0.03 electron. In our tests such counts followed large changes of a gradient, but not always those of about 10%.", "At Zr1, Zr2, Zr3, C1 and C2, a coarser mesh of k-points may change the gradient by up to a quarter, or by 0.04 × 10²¹ V/m² where it is small."]}, "run_times": {"this_property": ["r²SCAN single point with electric field gradients, 2 runs (10 atoms): 10 s (1,323 k-points) and 15 s (2,704 k-points) on 16 vCPUs (AMD EPYC).", "r²SCAN single point (10 atoms, 529 k-points): 21 s on 4 vCPUs (AMD EPYC).", "Together these used 8.1 vCPU-minutes."]}}